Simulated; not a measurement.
{"formula": "HfTi5N5", "space_group": "C2/m", "property": "Raman spectrum", "method": {"name": "harmonic modes at Γ, from force constants by perturbation theory in r²SCAN", "program": "The DFT code, with our own scripts for the modes and their symmetries", "known_error": "In our tests on 8 metals, half of 23 measured Raman lines were met within 2.1%, but three were 13 to 15% off."}, "notes": ["Only a few kinds of bond are examined in naming a mode's motion, so it may also stretch others.", "The lines' areas aren't calculated.", "The k-points can move a metal's low modes far: in our tests a denser mesh raised one by half in one metal, and made a large imaginary one real in another.", "The values leave out spin–orbit coupling."], "caution": "Some of these results are doubtful; see the notes after them.", "values": {"lines_allowed_by_symmetry": 12, "strongest_line_cm-1": null, "strongest_line_percent_of_area": null, "strongest_line_efficiency_1e-9_per_cm_per_sr": null, "total_efficiency_1e-9_per_cm_per_sr": null, "lines": [{"frequency_cm-1": 221, "symmetry": "Ag", "kinetic_energy_and_motion": "Ti 99%"}, {"frequency_cm-1": 247, "symmetry": "Bg", "kinetic_energy_and_motion": "Ti 90%"}, {"frequency_cm-1": 249, "symmetry": "Ag", "kinetic_energy_and_motion": "Ti 98%"}, {"frequency_cm-1": 270, "symmetry": "Ag", "kinetic_energy_and_motion": "Ti 98%"}, {"frequency_cm-1": 275, "symmetry": "Bg", "kinetic_energy_and_motion": "Ti 94%"}, {"frequency_cm-1": 315, "symmetry": "Ag", "kinetic_energy_and_motion": "Ti 97%"}, {"frequency_cm-1": 492, "symmetry": "Bg", "kinetic_energy_and_motion": "N 92%; stretches Ti–N"}, {"frequency_cm-1": 502, "symmetry": "Ag", "kinetic_energy_and_motion": "N 98%; stretches Ti–N"}, {"frequency_cm-1": 504, "symmetry": "Bg", "kinetic_energy_and_motion": "N 92%; stretches Ti–N"}, {"frequency_cm-1": 540, "symmetry": "Ag", "kinetic_energy_and_motion": "N 98%; stretches Ti–N"}, {"frequency_cm-1": 643, "symmetry": "Ag", "kinetic_energy_and_motion": "N 98%"}, {"frequency_cm-1": 663, "symmetry": "Ag", "kinetic_energy_and_motion": "N 98%; stretches Hf–N and Ti–N"}], "optical_modes_by_where_symmetry_allows_them": {"Raman": "8Ag + 4Bg", "infrared": "6Au + 12Bu"}}, "structure": {"cell": {"a": 9.59, "b": 4.314, "c": 6.043, "beta": 108.58}, "sites": [["Hf", "2a", 0, 0, 0], ["Ti", "2c", 0, 0, 0.5], ["Ti", "4i", 0.3232, 0, 0.6661], ["Ti", "4i", 0.3276, 0, 0.1605], ["N", "2b", 0, 0.5, 0], ["N", "4i", 0.1683, 0, 0.8297], ["N", "4i", 0.1685, 0, 0.3399]], "relaxed_in": "r²SCAN", "starting_structure": "a calculated one from the Alexandria database"}, "ground_state": {"method": "r²SCAN", "program": "dft", "energy_above_hull_meV_per_atom": 36, "magnetic_order": "none"}, "notes_on_the_results": {"notes": ["In r²SCAN the crystal has no gap, so any laser would be in resonance.", "A separate calculation of its harmonic spectrum, by frozen waves, found no imaginary mode at its own wavevectors."]}, "run_times": {"this_property": ["r²SCAN DFPT Γ-point phonons with their ground state (11 atoms, 864 k-points): 59 min on 16 vCPUs (Intel Xeon)."]}}